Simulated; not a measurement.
{"formula": "NdFe3(BO3)4", "space_group": "R32", "property": "dielectric response", "method": {"name": "r²SCAN+U (U = 2.5 eV on Fe) finite displacements for the vibrations and the Born charges, by forces and Berry phases, and HSE06 perturbation theory for the electronic permittivity, at 0 K, in its magnetic order", "program": "our DFT code", "known_error": "In our tests of this method on magnetic insulators in which HSE06 gave a value, most of them with a U, the electronic permittivity was typically 5% from the measured one (12 crystals, whose mean errors reached 10%), and the static one typically 7% (15, many measured at room temperature, whose mean errors reached 21%), but no tested crystal had 4f in the core."}, "notes": ["Perturbation theory here doesn't take r²SCAN with spin, so the electronic permittivity is HSE06's, on the same structure.", "The indices and the reflectance, at normal incidence, hold well below the gap and above the vibrations, and the polarisability is by Clausius and Mossotti's relation. A single permittivity is a mean over directions, and the single index and the reflectance follow from the mean electronic permittivity. The principal indices are listed lowest first, and the birefringence is their spread.", "Tensors have x along a and y in the plane of a and b, and a Born tensor is that of the atom at its site's listed position, with a row for each direction of the field. An element's sites are numbered in the structure's order.", "The listed frequencies are harmonic, at Γ and transverse, with each degenerate set given once. Stability away from Γ wasn't calculated.", "The remaining notes are on the crystal's structure and ground state.", "Nd is calculated as trivalent, with its 4f electrons held in the core, so their moment and levels are left out. Its PAW file is pslibrary's, regenerated with an added f projector that was set by agreement with VASP.", "In our tests on oxides, the gap in r²SCAN with a U missed measured ones by 0.5 eV on average, and was about as often too wide as too narrow.", "r²SCAN+U can choose the wrong magnetic order, or give one to a crystal that really has none."], "caution": "Some of these results are doubtful; see the notes after them.", "values": {"static_permittivity": null, "electronic_permittivity": 3.87, "ionic_permittivity": null, "refractive_index": 1.97, "principal_refractive_indices": [1.912, 1.996, 1.996], "birefringence": 0.085, "reflectance_below_the_gap": 0.106, "electronic_polarisability_Å3_per_formula_unit": 23.8, "static_permittivity_tensor": null, "electronic_permittivity_tensor": [[3.98, 0, 0], [0, 3.98, 0], [0, 0, 3.65]], "born_charges_e": [{"site": "Nd", "mean": 4.07, "tensor": [[4.03, 0, 0], [0, 4.03, 0], [0, 0, 4.16]]}, {"site": "Fe", "mean": 3.84, "tensor": [[3.75, 0, 0], [0, 3.73, 0.06], [0, 0, 4.04]]}, {"site": "B1", "mean": 2.64, "tensor": [[3.62, 0, 0], [0, 3.62, 0], [0, 0, 0.68]]}, {"site": "B2", "mean": 2.47, "tensor": [[3.22, 0, 0], [0, 3.26, 0.17], [0, 0.35, 0.94]]}, {"site": "O1", "mean": -2.13, "tensor": [[-3.12, 0, 0], [0, -1.66, -0.3], [0, -0.36, -1.62]]}, {"site": "O2", "mean": -2.16, "tensor": [[-3.26, 0, 0], [0, -1.58, -0.54], [0, -0.49, -1.63]]}, {"site": "O3", "mean": -2.13, "tensor": [[-2.92, -0.21, -0.44], [-0.14, -1.8, -0.6], [-0.4, -0.53, -1.67]]}], "infrared_active_frequencies_cm-1": [25, 86, 156, 158, 188, 190, 201, 232, 253, 257, 270, 299, 309, 353, 357, 379, 383, 386, 434, 577, 621, 623, 661, 683, 731, 739, 969, 1199, 1226, 1285, 1305], "permittivity_that_each_adds": null, "other_optical_frequencies_cm-1": [175, 294, 469, 632, 946, 988, 1236], "highest_polar_longitudinal_frequency_cm-1": 1427}, "measured": ["Measured: highest zone-centre phonon 1302 cm⁻¹ (powder, IR absorption in KBr)."], "structure": {"cell": {"a": 9.614, "c": 7.643}, "sites": [["Nd", "3a", 0, 0, 0], ["Fe", "9d", 0.5497, 0, 0], ["B", "3b", 0, 0, 0.5], ["B", "9e", 0.4472, 0, 0.5], ["O", "9e", 0.5906, 0, 0.5], ["O", "9e", 0.8564, 0, 0.5], ["O", "18f", 0.0249, 0.214, 0.1854]], "relaxed_in": "r²SCAN+U (U = 2.5 eV on Fe)", "starting_structure": "a measured one from the Crystallography Open Database"}, "ground_state": {"method": "r²SCAN+U", "program": "our DFT code", "energy_above_hull_meV_per_atom": 15, "magnetic_order_without_4f_moments": "antiferromagnetic"}, "notes_on_the_results": {"notes": ["The static permittivity is too unsure to count as a result. It rests on a polar vibration so soft, at 25 cm⁻¹, that a small error in the forces would change it by more than a fifth. As calculated, the static permittivity would be 13.4 in the plane of a and b and 44.4 along c, with a mean of 23.7. The polar vibrations' mean frequency, weighted by what each adds and taken over inverse squares, is only roughly 34 cm⁻¹.", "The lowest optical vibration's kinetic energy is 43% Nd, 42% O and 13% Fe, and the highest one's 73% B and 27% O.", "For comparison, the crystal was relaxed again and calculated wholly in PBEsol, with a U of 3.5 eV on Fe. Its volume there is 0.4% smaller. Its gap on the k-mesh is then 2.07 eV. That gives a mean electronic permittivity of 4.82 and no firm static one, with the lowest vibration at 17 cm⁻¹. That relaxation, and any run in PBEsol with phonons or Berry phases, count in this record's times, but not in its values."]}, "run_times": {"this_property": ["Our DFT code, r²SCAN+U finite-difference Γ-point phonons with their ground state (40 atoms, 50 k-points, spin-polarised): 36 min on 16 vCPUs (AMD EPYC).", "Our DFT code, r²SCAN+U single point with Berry-phase polarisation, 25 runs (40 atoms, 4×4×4 k-mesh, spin-polarised): 19 s to 1.8 min each on 16 vCPUs, summing to 22 min.", "Our DFT code, HSE06 single point (40 atoms, 3×3×3 k-mesh, spin-polarised): 5.8 min on 16 vCPUs (AMD EPYC).", "Our DFT code, HSE06 DFPT permittivity and Born charges with their ground state (40 atoms, 3×3×3 k-mesh, spin-polarised): 27 min on 32 vCPUs (AMD EPYC).", "Our DFT code, PBEsol+U single point (40 atoms, 3×3×3 k-mesh, spin-polarised): 30 s on 4 vCPUs (AMD EPYC).", "Our DFT code, PBEsol+U single point (40 atoms, 108 k-points, spin-polarised): 28 s on 16 vCPUs (AMD EPYC).", "Our DFT code, PBEsol+U relaxation (40 atoms, 3×3×3 k-mesh, spin-polarised, 5 steps): 48 s on 16 vCPUs (AMD EPYC).", "Our DFT code, PBEsol+U single point with band energies, 3 runs (40 atoms, 108 k-points, spin-polarised): from 35 s (bands at 7 k-points) to 77 s (bands at 43 k-points) on 16 vCPUs (AMD EPYC), summing to 2.7 min.", "Our DFT code, PBEsol+U DFPT Γ-point phonons, permittivity and Born charges with their ground state (40 atoms, 50 k-points, 72-point k-mesh for the field's response in a reduced basis, spin-polarised): 70 min on 16 vCPUs (AMD EPYC).", "Together these used 51 vCPU-hours."]}}